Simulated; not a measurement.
{"formula": "(C4H6O2N2)(C2H2O4)·2H2O", "space_group": "P-1", "property": "band gap", "method": {"name": "HSE06, without phonons or spin–orbit coupling, but for the values that name the coupling", "program": "dft", "known_error": "In our tests on crystals of molecules or rare-gas atoms, HSE06's gap was 2 to 4.6 eV narrower than our G₀W₀'s and 3.8 narrower than one measured band gap, though 0.3 above one edge of absorption."}, "notes": ["Coordinates of k are in the reciprocal axes of the conventional cell."], "structure": {"cell": {"a": 6.094, "b": 6.064, "c": 7.18, "alpha": 84.91, "beta": 82.35, "gamma": 65.17}, "sites": [["C", "2i", 0.1015, 0.2847, 0.1217], ["C", "2i", 0.1563, 0.6136, 0.9234], ["C", "2i", 0.3982, 0.5999, 0.4486], ["H", "2i", 0.0645, 0.6852, 0.3897], ["H", "2i", 0.099, 0.2802, 0.2745], ["H", "2i", 0.1908, -0.0021, 0.7445], ["H", "2i", 0.1879, 0.0957, 0.0788], ["H", "2i", 0.2944, 0.1893, 0.6563], ["H", "2i", 0.4146, 0.3608, 0.067], ["O", "2i", 0.1454, 0.1693, 0.7043], ["O", "2i", 0.2081, 0.5525, 0.4578], ["O", "2i", 0.288, 0.7194, 0.854], ["O", "2i", 0.4206, 0.7776, 0.3707], ["N", "2i", 0.2397, 0.417, 0.0338]], "relaxed_in": "r²SCAN+rVV10", "starting_structure": "a measured one from the Crystallography Open Database"}, "values": {"band_gap_eV": 5.36, "gap_type": "indirect", "valence_top_at": "zone-boundary point k = (0.5, 0, 0.5)", "conduction_bottom_at": "zone-boundary point k = (0, 0.5, 0)", "least_direct_gap_eV": 5.44, "least_direct_gap_at": "zone-boundary point k = (0.5, 0, 0.5)", "band_gap_with_spin_orbit_eV": 5.36}, "ground_state": {"method": "r²SCAN+rVV10", "program": "dft", "energy_above_hull_meV_per_atom": 120, "band_gap_eV": 4.06, "magnetic_order": "none"}, "notes_on_the_results": {"notes": ["Spin–orbit coupling doesn't change the gap in r²SCAN on this structure, and so is taken not to change HSE06's.", "The remaining notes are on the crystal's structure and ground state.", "Its volume ends 5% smaller than in the measured structure from which it began. The calculation leaves out thermal and zero-point expansion.", "Another structure of this formula, a measured one (COD 2102809) in space group P2_1/c, made of separate C₆H₁₂O₈N₂ molecules, lies 11 meV per atom below the crystal."]}, "run_times": {"this_property": ["HSE06 single point with band energies (28 atoms, 3×3×3 k-mesh, bands at 9 k-points): 15 s on 16 vCPUs (AMD EPYC).", "r²SCAN single point, 2 runs (28 atoms): 6 s (48 k-points) and 11 s (180 k-points) on 16 vCPUs (AMD EPYC).", "r²SCAN single point with band energies, 3 runs (28 atoms, 48 k-points): from 6 s (bands at 15 k-points) to 11 s (bands at 175 k-points) on 16 vCPUs (AMD EPYC), summing to 26 s.", "r²SCAN+SOC single point with band energies (28 atoms, 48 k-points, with a search for the band edges over many further k-points): 13 s on 16 vCPUs (AMD EPYC).", "Together these used 19 vCPU-minutes.", "Of these, the runs added for a study of the band edges with spin–orbit coupling (methods run: r²SCAN, r²SCAN+SOC) used 15 vCPU-minutes.", "A calculation may also rest on runs that weren't added for it."]}}